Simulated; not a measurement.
{"formula": "Ti3SiC2", "space_group": "P6_3/mmc", "property": "relaxed structure and ground state", "method": {"name": "PBE", "program": "dft", "in_general": "The crystal is relaxed with density functional theory in a plane-wave PAW code, using PBE, a GGA functional, with spin. DFT starts from a learned potential's guess (PET-MAD or PET-OMat) where that lies near the starting structure, and from the starting structure too where the guess goes far. A few collinear magnetic orders are tried wherever a moment survives, and the relaxation keeps the starting symmetry unless such an order lowers it. All this is at 0 K, for perfectly ordered crystals, without zero-point energy, spin–orbit coupling, a Hubbard U or long-range dispersion forces."}, "values": {"volume_Å3_per_atom": 12.08, "density_g_per_cm3": 4.48, "formation_energy_eV_per_atom": -0.839, "band_gap_eV": 0.0, "magnetic_order": "none"}, "structure": {"cell": {"a": 3.073, "c": 17.724}, "sites": [["Ti", "2a", 0, 0, 0], ["Ti", "4f", "1/3", "2/3", 0.1347], ["Si", "2b", 0, 0, 0.25], ["C", "4f", "1/3", "2/3", 0.5723]], "relaxed_in": "PBE", "starting_structure": "a measured one from the Crystallography Open Database", "before_relaxation": {"space_group": "P6_3/mmc", "cell": {"a": 3.058, "c": 17.623}, "sites": [["Ti", "2a", 0, 0, 0], ["Ti", "4f", "1/3", "2/3", 0.1355], ["Si", "2b", 0, 0, 0.25], ["C", "4f", "1/3", "2/3", 0.5722]]}}, "measured": ["Measured at an unlisted temperature: a = 3.058 Å and c = 17.623 Å (Kisi et al., Journal of Physics and Chemistry of Solids, 1998; COD 9009647). The relaxed volume is 1.6% larger. In the measured cell, the relaxed fractional coordinates put every atom within 0.02 Å of its measured place."], "notes_on_the_results": {"notes": ["Relaxed Ti₃SiC₂: space group P6_3/mmc, 12 atoms in the primitive cell, 12.08 Å³ per atom, 4.48 g/cm³", "Neighbours: Ti1 has 6 C at 2.19 Å and 12 Ti (6 at 2.97 and 6 at 3.07 Å) [TiC₆ octahedron]. Ti2 has 3 C at 2.09 Å, 3 Si at 2.71 Å and 9 Ti (3 at 2.97 and 6 at 3.07 Å). Si has 6 Ti at 2.71 Å. C has 6 Ti (3 at 2.09 and 3 at 2.19 Å) [CTi₆ octahedron, angles 88 to 95°]. The shortest Si–Si distance is 3.07 Å.", "Formation energy: −0.839 eV per atom, from hcp Ti (space group P6_3/mmc), Si (space group Fd-3m) and graphite (space group P6_3/mmc).", "Magnetism: no moments. No lower state came from starting with parallel spins.", "Band gap (PBE): none, so it is a metal. The density of states at the Fermi level, averaged over about 0.1 eV, is 0.36 per eV per atom."]}, "run_times": {"this_calculation": ["PBE single point, 5 runs (12 atoms): from 4 s (288 k-points, light settings) to 13 s (288 k-points, spin-polarised, light settings) on 4 vCPUs, summing to 42 s.", "PBE relaxation (12 atoms, 432 k-points, 5 steps): 30 s on 4 vCPUs (AMD EPYC).", "PBE single point with band energies (12 atoms, 507 k-points, bands at 153 k-points): 11 s on 4 vCPUs (AMD EPYC).", "Together these used 5.5 vCPU-minutes."]}}